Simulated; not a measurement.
{"formula": "C12H9CdCl2N3", "space_group": "P-1", "property": "relaxed structure and formation energy", "method": {"name": "r²SCAN+rVV10", "program": "dft", "known_error": "On molecular and organic crystals with hydrogen in our tests, none with a Hubbard U, it put 14 formation energies 0.1 eV per atom below their measured enthalpies, and made volumes 5% too small, on average. Its competing phases and elements may have used any of our builds. Put on one zero, their energies agreed within 0.13 meV per atom in nine of ten, but about one magnetic run in fifty ended in another state."}, "notes": ["The hull is built from a list of measured and predicted phases of these elements, in the same method. Most of those were relaxed by a learned potential and then loosely by DFT, which in a few left the potential's cell as it was.", "The formation energy leaves out zero-point energy, which matters with so much hydrogen, and in our tests those of compounds rich in N–H bonds lay 0.06 to 0.19 eV per atom below their measured enthalpies.", "The cohesive energy is relative to free atoms, and not to free molecules.", "An organic compound can lie far above the hull and still keep, since its bonds change only over high barriers.", "The groups are judged by their atoms' distances, and leave out bonds to metals.", "A label such as C1 counts that element's sites, in the structure's order.", "The formation energy is relative to hcp Cd, graphite, N₂ molecules, H₂ molecules and Cl₂ molecules.", "Our list of phases has no other structure of this formula, so none was compared.", "In a crystal of molecules, the gap in r²SCAN+rVV10 was typically 35 to 45% narrower than by G₀W₀ in our tests."], "values": {"formation_energy_eV_per_atom": -0.176, "energy_above_hull_meV_per_atom": 179, "cohesive_energy_eV_per_atom": 5.06, "band_gap_eV": 2.79, "gap_is_direct": true, "least_direct_gap_eV": 2.79, "density_g_per_cm3": 2.15, "volume_Å3_per_atom": 10.85, "magnetic_order": "none", "covalent_groups_of_non_metals_per_formula_unit": {"C12H9N3": 1}, "dimensions_of_bonding": 0, "is_polar": false, "nearest_neighbours_Å": {"N–H": 1.03, "C–H": 1.08, "C–N": 1.33, "H–Cl": 2.2, "Cd–N": 2.3, "Cd–Cl": 2.49}, "neighbours": {"Cd": "2 N at 2.30 and 2.34 Å and 3 Cl (1 at 2.49 and 2 at 2.59 Å) [CdN₂Cl₃ square pyramid]", "C1, C2, C3, C5, C10, C11 and C12": "1 H at 1.08 Å and 2 C at 1.39 to 1.41 Å (C–C–C 116 to 122°)", "C4, C6 and C8": "1 N at 1.35 to 1.37 Å and 2 C at 1.39 to 1.46 Å", "C7": "2 N at 1.33 and 1.36 Å and 1 C at 1.46 Å", "C9": "1 H at 1.08 Å, 1 N at 1.33 Å and 1 C at 1.39 Å (N–C–C 122°)", "N1 and N3": "2 C at 1.33 to 1.37 Å (106 to 119° apart) and 1 Cd at 2.30 to 2.34 Å", "N2": "1 H at 1.03 Å and 2 C at 1.36 and 1.37 Å (C–N–C 107°)", "H1, H2, H3, H4, H6, H7, H8 and H9": "1 C at 1.08 Å", "H5": "1 N at 1.03 Å, facing 1 Cl at 2.20 Å (N–H···Cl 166°)", "Cl1": "2 Cd at 2.59 Å (94° apart)", "Cl2": "1 H at 2.20 Å (bonded to another atom) and 1 Cd at 2.49 Å"}, "shortest_distances_of_other_pairs_Å": {"Cd–Cd": 3.79}, "lowest_mixture_of_other_formulas": [{"formula": "C", "share_of_atoms": 0.444}, {"formula": "Cd(NH3)2Cl2", "space_group": "C2/m", "share_of_atoms": 0.407, "formation_energy_eV_per_atom": -0.738, "structure_is_from": "the Materials Project"}, {"formula": "NH3", "space_group": "P2_13", "share_of_atoms": 0.148, "formation_energy_eV_per_atom": -0.365, "structure_is_from": "the Materials Project"}], "energy_above_that_mixture_meV_per_atom": 179}, "structure": {"cell": {"a": 7.687, "b": 8.801, "c": 9.377, "alpha": 103.36, "beta": 100.22, "gamma": 102.17}, "sites": [["Cd", "2i", 0.2021, 0.011, 0.1543], ["C", "2i", 0.1208, 0.397, 0.6673], ["C", "2i", 0.1363, 0.3082, 0.5297], ["C", "2i", 0.1548, 0.3447, 0.7978], ["C", "2i", 0.1895, 0.1655, 0.5261], ["C", "2i", 0.2109, 0.2048, 0.7969], ["C", "2i", 0.2283, 0.1168, 0.6589], ["C", "2i", 0.2688, 0.942, 0.4663], ["C", "2i", 0.3081, 0.8015, 0.3744], ["C", "2i", 0.3266, 0.674, 0.1351], ["C", "2i", 0.3529, 0.6779, 0.4306], ["C", "2i", 0.3724, 0.5461, 0.1821], ["C", "2i", 0.3849, 0.5485, 0.3319], ["N", "2i", 0.2157, 0.0536, 0.4084], ["N", "2i", 0.2781, 0.975, 0.6166], ["N", "2i", 0.2948, 0.7983, 0.2286], ["H", "2i", 0.0806, 0.5091, 0.6762], ["H", "2i", 0.1067, 0.3452, 0.4275], ["H", "2i", 0.1342, 0.4146, 0.9018], ["H", "2i", 0.2417, 0.167, 0.8984], ["H", "2i", 0.3263, 0.9131, 0.6885], ["H", "2i", 0.3162, 0.6794, 0.0195], ["H", "2i", 0.3619, 0.6833, 0.5485], ["H", "2i", 0.3982, 0.4466, 0.104], ["H", "2i", 0.4184, 0.4486, 0.3699], ["Cl", "2i", 0.0264, 0.8172, 0.8918], ["Cl", "2i", 0.5051, 0.1847, 0.1591]], "relaxed_in": "r²SCAN+rVV10", "before_relaxation": {"source": "a measured one from the Crystallography Open Database", "space_group": "P-1", "cell": {"a": 7.852, "b": 8.971, "c": 9.466, "alpha": 103.22, "beta": 101.05, "gamma": 100.66}, "sites": [["Cd", "2i", 0.2026, 0.0135, 0.1532], ["C", "2i", 0.1179, 0.3898, 0.6581], ["C", "2i", 0.1318, 0.3019, 0.5226], ["C", "2i", 0.1561, 0.3398, 0.7894], ["C", "2i", 0.1873, 0.1625, 0.5208], ["C", "2i", 0.2131, 0.2043, 0.7898], ["C", "2i", 0.2286, 0.1161, 0.6522], ["C", "2i", 0.2681, 0.9433, 0.4627], ["C", "2i", 0.3084, 0.8032, 0.3712], ["C", "2i", 0.3247, 0.6778, 0.1348], ["C", "2i", 0.354, 0.6826, 0.4277], ["C", "2i", 0.371, 0.5522, 0.1827], ["C", "2i", 0.3851, 0.5548, 0.3302], ["N", "2i", 0.2126, 0.0506, 0.403], ["N", "2i", 0.2801, 0.9761, 0.6112], ["N", "2i", 0.2931, 0.8006, 0.2268], ["H", "2i", 0.0826, 0.4839, 0.6632], ["H", "2i", 0.1053, 0.3341, 0.436], ["H", "2i", 0.1423, 0.4007, 0.8783], ["H", "2i", 0.2399, 0.1726, 0.8768], ["H", "2i", 0.3134, 0.9205, 0.6694], ["H", "2i", 0.3154, 0.6761, 0.035], ["H", "2i", 0.3635, 0.687, 0.5281], ["H", "2i", 0.392, 0.4678, 0.1161], ["H", "2i", 0.4153, 0.4717, 0.3646], ["Cl", "2i", 0.0324, 0.8248, 0.8948], ["Cl", "2i", 0.4926, 0.1812, 0.1605]]}}, "measured": ["Measured at an unlisted temperature: a = 7.852 Å, b = 8.971 Å, c = 9.466 Å, α = 103.22°, β = 101.05° and γ = 100.66° (Xia et al., Acta Crystallographica E, 2007; COD 2216583). The relaxed volume is 5.2% smaller. In the measured cell, the relaxed fractional coordinates put every atom but H within 0.11 Å of its measured place, and every H within 0.26 Å. A measured place of H is often rough, above all where it was found with X-rays, which hardly see H and put it too near the atom that it is bonded to."], "notes_on_the_results": {"notes": ["DFT reaches this structure both by itself and after a learned potential has taken the relaxation's first steps. No distortion of lower symmetry was looked for, except any that an order of spins or orbitals brings, so the crystal may be unstable against one.", "Its volume ends 5% smaller than in the measured structure from which it began. The calculation leaves out thermal and zero-point expansion.", "Through its 2 N and 3 Cl, Cd shares an edge with 1 Cd. That count leaves out C.", "The strongest bonds, judged by their lengths, form separate Cd₂C₂₄N₆H₁₈Cl₄ groups, and the shortest contact between those is H–Cl at 2.20 Å. Between atoms other than H it is N–Cl at 3.21 Å.", "No moments survive from a start with parallel spins.", "The band gap is direct, at the zone-boundary point k = (0.5, 0, 0). Here k is in the reciprocal axes of the conventional cell."]}, "run_times": {"relaxation_and_ground_state": ["The learned potential PET-MAD, first guess at the structure, which DFT may not use (54 atoms): 36 s on 4 vCPUs (AMD EPYC).", "r²SCAN+rVV10 single point, 2 runs (54 atoms, 18 k-points, spin-polarised): 14 to 25 s each on 16 vCPUs.", "r²SCAN+rVV10 relaxation, 4 runs (54 atoms): from 10 s (18 k-points, 2 steps) to 31 s (18 k-points, 12 steps) on 16 vCPUs (AMD EPYC), summing to 86 s.", "r²SCAN+rVV10 single point with band energies, 3 runs (54 atoms, 18 k-points): from 15 s (bands at 24 k-points) to 20 s (bands at 78 k-points) on 16 vCPUs (AMD EPYC), summing to 51 s.", "Together these used 49 vCPU-minutes."]}}